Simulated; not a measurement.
{"material": "amorphous Fe₇₁B₂₂C₇", "nominal_atomic_percent": {"B": 22.0, "C": 7.0, "Fe": 71.0}, "how_its_cells_were_made": "The learned potential PET-OMat-S 1.0 cooled 4 melts of about 100 atoms (starting temperature 2400 to 2500 K) at 66 to 69 K/ps, with its pressure corrected to DFT's, to 45% of their starting temperature, and then to 300 K in a few ps. VASP, in r²SCAN at one k-point, with collinear spin from a ferromagnetic start, then relaxed each glass's atoms and volume at 0 K. So fast a quench leaves more disorder than a real glass has, and the composition may really crystallise or unmix.", "cell": "Number 2 of 4. One cell's values scatter about the glass's.", "atoms_in_the_cell": {"B": 22, "C": 7, "Fe": 71}, "structure": {"method": "A learned potential's quench, relaxed in r²SCAN by VASP.", "cubic_cell_side_angstrom": 9.969, "positions_angstrom": {"B": [[1.79, 8.85, 9.56], [8.84, 8.45, 3.67], [6.75, 1.58, 4.72], [5.09, 2.02, 5.21], [7.37, 3.76, 8.21], [9.95, 3.18, 5.61], [4.82, 2.23, 7.02], [9.2, 0.91, 8.08], [1.98, 6.71, 9.76], [0.14, 5.59, 3.39], [9.56, 7.76, 6.79], [5.51, 8.37, 5.23], [3.48, 3.59, 0.11], [3.55, 9.48, 9.86], [1.57, 1.61, 2.71], [3.58, 6.04, 2.26], [6.48, 4.57, 5.23], [8.09, 1.2, 0.48], [9.84, 6.19, 0.36], [1.79, 0.03, 6.17], [4.68, 6.5, 8.18], [2.13, 8.47, 2.51]], "C": [[1.26, 2.79, 8.7], [6.02, 2.02, 0.2], [8.28, 5.81, 0.63], [6.3, 9.63, 8.29], [7.58, 3.48, 2.41], [9.62, 6.08, 6.87], [6.36, 8.55, 1.26]], "Fe": [[8.34, 4.53, 6.39], [7.9, 7.66, 9.9], [6.69, 8.03, 3.27], [6.39, 0.16, 0.17], [8.11, 4.98, 3.89], [2.72, 5.51, 4.28], [5.34, 6.88, 1.66], [8.13, 9.17, 7.88], [6.58, 1.52, 2.25], [5.78, 8.03, 7.3], [2.26, 0.75, 8.71], [3.05, 2.99, 8.09], [0.92, 3.6, 3.4], [0.84, 1.75, 7.04], [0.6, 9.26, 7.8], [3.89, 7.75, 3.74], [8.17, 0.41, 3.81], [6.53, 6.54, 5.25], [9.46, 4.35, 1.57], [0.02, 0.25, 0.03], [4.55, 0.48, 8.3], [7.0, 5.32, 1.95], [7.18, 1.57, 8.4], [0.59, 5.22, 5.31], [1.55, 6.0, 1.85], [5.09, 5.47, 3.64], [1.83, 7.61, 6.02], [6.65, 2.9, 6.38], [4.14, 1.64, 0.57], [8.45, 2.73, 4.08], [5.21, 8.09, 9.57], [5.99, 5.22, 7.22], [0.01, 9.28, 5.39], [6.0, 3.29, 3.75], [6.36, 5.6, 9.53], [9.41, 2.6, 9.25], [3.11, 7.91, 8.24], [0.73, 1.45, 4.58], [3.26, 1.43, 5.94], [3.84, 5.63, 9.91], [2.47, 9.79, 4.07], [3.71, 2.01, 3.29], [0.53, 6.92, 8.46], [2.22, 0.2, 1.34], [9.45, 1.82, 1.97], [4.41, 4.02, 5.72], [5.2, 0.16, 4.13], [8.79, 5.1, 8.81], [6.02, 0.4, 6.38], [5.27, 3.75, 1.36], [8.54, 1.39, 6.15], [2.86, 5.41, 7.48], [3.15, 7.78, 0.99], [0.36, 9.67, 2.8], [1.68, 2.46, 0.72], [8.97, 6.88, 5.0], [8.17, 9.33, 1.67], [7.57, 8.77, 5.51], [5.34, 3.29, 8.79], [4.66, 9.5, 1.89], [8.95, 6.88, 2.29], [0.95, 7.5, 3.77], [2.96, 4.04, 2.09], [7.46, 3.25, 0.43], [2.1, 3.45, 5.59], [3.76, 9.1, 6.13], [0.65, 4.26, 7.46], [1.44, 4.64, 9.72], [0.58, 8.07, 1.0], [7.8, 6.83, 7.41], [4.2, 6.69, 5.99]]}}, "density": {"method": "The volume that VASP's r²SCAN gave after the learned potential's quench.", "known_error": "Against 31 measured amorphous metals it was 3% high on average, and its root-mean-square error in a change was 9%.", "g_per_cm3": 7.18}}